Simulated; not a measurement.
{"formula": "ScRu6P4", "space_group": "P-6m2", "property": "surface energy and work function", "of": {"face": "(2 0 -2 1)", "terminations": ["half a plane of P, with Ru at 0.11 Å beneath it as cut", "half a plane of P, with P at 0.98 Å and 2 P at 1.24 Å beneath it as cut"]}, "method": {"name": "r²SCAN on a slab", "program": "dft", "known_error": "In our r²SCAN tests, work functions were 0.2 eV too low on average and up to 0.7 (37 faces of 16 crystals), and five elements' mean surface energies within 21% of measurement; compounds' are untested."}, "notes": ["The surface stress is rough: in our test on one face of a metal, it went from 0.8 to 1.9 N/m with the mesh and the thickness.", "The cut leaves half of one plane on each side, and a face that ends in a whole plane can have very different values.", "The cut breaks 20.8 Ru–P (2.29 to 2.47 Å), 15.4 Ru–Ru (2.70 to 2.82 Å), 4.6 Sc–P (2.87 Å), 4.6 Sc–Ru (2.97 Å) and 1.5 Sc–Sc (3.65 Å) bonds per nm², for the two new faces together.", "The slab's two sides differ, so its energy and stress are their means, and any pair of numbers is in the order of the terminations.", "The slab is bare and stoichiometric. A learned potential (PET-OMat) chose its cut and starting positions, from which r²SCAN relaxed it, with its middle held. A reconstruction may have been missed, and no other thickness was tried."], "values": {"mean_surface_energy_J_per_m2": 2.09, "work_function_eV": [4.45, 4.68], "mean_tensile_surface_stress_averaged_over_directions_N_per_m": 1.6, "outer_atoms_move_out_from_slab_middle_A": [{"P": -0.15}, {"P": -0.13}]}, "structure": {"cell": {"a": 6.89, "c": 3.648}, "sites": [["Sc", "1a", 0, 0, 0], ["Ru", "3j", 0.5359, 0.4641, 0], ["Ru", "3k", 0.1968, 0.8032, 0.5], ["P", "1c", "1/3", "2/3", 0], ["P", "3k", 0.8141, 0.1859, 0.5]], "relaxed_in": "r²SCAN", "starting_structure": "a calculated one from the Materials Project", "slab": {"atoms": 110, "thickness_A": 11.5, "surface_cell": {"a": 10.03, "b": 13.78, "gamma": 110.1}}}, "ground_state": {"method": "r²SCAN", "program": "dft", "energy_above_hull_meV_per_atom": 0, "magnetic_order": "none"}, "notes_on_the_results": {"notes": ["Another cut of this face gives 2.01 J/m², as the mean of its two sides."]}, "run_times": {"this_property": ["The learned potential PET-OMat, first guess at the structure, which DFT may not use (11 atoms): 11 s on 4 vCPUs (AMD EPYC).", "The learned potential PET-OMat, screening and relaxations of candidate slabs, 3 runs (at most 112 atoms): from 28 s (1 face) to 3.8 min (10 faces) on 16 vCPUs (AMD EPYC), summing to 6.0 min.", "r²SCAN relaxation in a fixed cell, 5 runs (cell with vacuum): from 36 s (33 atoms, 36 k-points, 6 steps) to 13 min (110 atoms, 12 k-points, 13 steps) on 16 vCPUs (Intel Xeon), summing to 19 min.", "r²SCAN single point, 8 runs: from 33 s (22 atoms, 704 k-points) to 11 min (110 atoms, 24 k-points, cell with vacuum) on 16 vCPUs, summing to 20 min.", "r²SCAN single point, 2 runs (11 atoms): 37 s (1,152 k-points) and 2.1 min (1,320 k-points) on 4 vCPUs (Intel Xeon).", "Together these used 12 vCPU-hours.", "These runs were for 5 cuts of its faces together."]}}